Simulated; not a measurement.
{"formula": "Y4AsTe2Se", "space_group": "P2/m", "property": "orbital make-up of the electronic states", "method": {"name": "r²SCAN+rVV10, with Löwdin's projections of the states", "program": "our DFT code", "known_error": "In our tests on 61 crystals, our DFT code and VASP agreed within 0.05 eV on a centre and 1 point on a share nine times in ten, but another choice of orbitals often changes a share by 10 to 60% of itself, and typically moves a centre by 0.1 eV, or by 0.3 for an early metal's d and 0.7 for a metal's p."}, "notes": ["Our DFT code projects the states on free atoms' orbitals, made orthogonal by Löwdin's method, and our own script averages over energy, so counts and shares are approximate.", "A shell's centre is the mean energy of the middle 80% of its filled states, over all its element's atoms, and its marks are the means around their 10% and 90% points. Its count includes its share of the bonds, so a formally empty shell has one too.", "Energies are from the Fermi level, and states are counted down to −17 eV. A shell may have gaps between its marks, so its centre is a mean and needn't be a level. Weight in a distant band can pull a mark far out, and the centre too.", "Densities of states are of both spins, and are converged to about 5%, except beside narrow peaks and in dips. Those at the Fermi level are averaged over about 0.1 eV, so beside a steep edge they take in its tail.", "The rest of the states lies in shells that aren't named, such as most elements' outer s, or in no orbital, as between the atoms. Most metals' empty p shells aren't projected on, so their neighbours' counts and shares take in part of that weight.", "The d shell of Y is wide enough to take in part of the neighbours' states, so its weight in the filled states and at the Fermi level can be too high.", "These states are calculated without spin–orbit coupling, which would split Se 4p and Te 5p."], "structure": {"cell": {"a": 7.226, "b": 4.181, "c": 7.419, "beta": 109.01}, "sites": [["Y", "2m", 0.255, 0, 0.7829], ["Y", "2n", 0.2332, 0.5, 0.216], ["As", "1a", 0, 0, 0], ["Te", "1f", 0, 0.5, 0.5], ["Te", "1g", 0.5, 0, 0.5], ["Se", "1e", 0.5, 0.5, 0]], "relaxed_in": "r²SCAN+rVV10", "starting_structure": "a calculated one from the Alexandria database"}, "values": {"filled_shells": {"Y 4d": {"electrons_per_atom": 2.2, "centre_eV": null, "lower_mark_eV": null, "upper_mark_eV": -0.4}, "As 4s": {"electrons_per_atom": 1.5, "centre_eV": -11.64, "lower_mark_eV": -11.8, "upper_mark_eV": -11.3}, "As 4p": {"electrons_per_atom": 3.9, "centre_eV": -3.56, "lower_mark_eV": -4.9, "upper_mark_eV": -2.9}, "Te 5s": {"electrons_per_atom": 1.6, "centre_eV": -12.63, "lower_mark_eV": -13.0, "upper_mark_eV": -12.1}, "Te 5p": {"electrons_per_atom": 4.6, "centre_eV": -4.23, "lower_mark_eV": -5.6, "upper_mark_eV": -3.0}, "Se 4p": {"electrons_per_atom": 4.6, "centre_eV": -5.27, "lower_mark_eV": -6.1, "upper_mark_eV": -4.1}}, "states_at_the_fermi_level_per_eV_per_atom": 0.37, "mean_states_per_eV_per_atom_in_ranges_from_the_fermi_level": {"−1.5 to 0 eV": 0.25, "−0.3 to 0 eV": 0.34, "0 to 0.3 eV": 0.37, "0 to 1.5 eV": 0.6}, "shares_at_the_fermi_level_percent": {"Y 4d": 85, "Te 5p": 5, "As 4p": 2, "Se 4p": 2, "the rest": 6}, "states_at_the_fermi_level_per_eV_per_atom_of_its_element": {"Y 4d": 0.63, "As 4s": 0.006, "As 4p": 0.054, "Te 5s": 0.004, "Te 5p": 0.077, "Se 4p": 0.045}}, "ground_state": {"method": "r²SCAN+rVV10", "program": "our DFT code", "energy_above_hull_meV_per_atom": 18, "magnetic_order": "none"}, "notes_on_the_results": {"notes": ["Part of Y 4d lies far down, among the s bands, which pull its lower mark down to −9.4 eV, and can pull its centre too, which comes out at −3.48 eV, so neither is given as a value.", "Within 1.5 eV of the Fermi level the density of states, per eV and atom and averaged over about 0.1 eV, is highest (0.99) at the upper end of that range. Within 1.5 eV of the Fermi level it is lowest (0.050) at the lower end of that range."]}, "run_times": {"this_property": ["Our DFT code, r²SCAN+rVV10 single point with density of states (8 atoms, 225 k-points, 1,600-point k-mesh for the density of states): 41 s on 16 vCPUs (AMD EPYC)."]}}